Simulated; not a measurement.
{"material": "amorphous SiO₂/largely crystalline HfO₂ with an oxide layer of 75% Mg and 25% Ga", "family": "dipole layers between amorphous silica and largely crystalline hafnia", "design": {"dopant": "Ga", "codopant": "Mg", "share": 75}, "added_cations_1e14_per_cm2": {"Ga": 1.81, "Mg": 5.44}, "method": "Learned potentials made this structure. NEP89 quenched the two films, and PET-MAD relaxed them, and then, with every mass set to 25 u, melted the middle of the stack at 5000 K, held it at 3200 K for 4.5 ps, cooled it to 1400 K in 9 ps and then to 100 K, and relaxed it. r²SCAN at 500 eV (PAW, Γ point, dipole correction) then relaxed it for up to 12 steps, towards 0.12 eV/Å. Atoms tagged 0 stayed where the potentials put them, and those tagged 2 moved as one body. The undoped stacks' and crystalline oxides' values were calculated beforehand in the DFT code, with the same PAW files. A threshold shift is the vacuum step of a blank, which is the same stack with a layer of HfO₂, less this stack's.", "check_against_measurements": "This method missed its check: for six elements, differences between mean shifts were 0.32 V off, where 0.25 was allowed and predicting no change gives 0.44. That supports a large change's direction, and not its size. The other quantities are unchecked. No measured shift was compared for Ga.", "limits": "There is no silicon channel, gate metal or fixed charge, and the layer was put at the interface by hand. The potentials have no explicit long-range electrostatics. PET-MAD's energies favour large dipoles more than r²SCAN's do, so it probably exaggerates differences between layers. The slab's free faces can set its gap. The melt's height is fixed by an assumed volume for each oxide, which the added thickness mostly repeats.", "note": "This is one small glass. Its step scatters from glass to glass by 0.6 to 1.2 V, depending on the layer, so only the mean of many is a prediction. A state's shares are as the DFT code divides it among the atoms, and another division would give other shares.", "zero_of_the_shifts": "The blank only adds HfO₂ to HfO₂, which should shift nothing, yet its vacuum step lies 0.26 ± 0.05 V from that of the stack with no layer, for an unknown cause. So the zero of these shifts is unsure by about that much, and those from the blank were mostly more negative than the measured ones. This layer's mean shift is negative from the blank and positive from the stack with no layer, so the calculation doesn't show which way it moves a threshold.", "threshold_shift_of_all_cells_V": {"mean": -0.257, "standard_error": 0.077, "cells": 128, "mean_from_the_stack_with_no_layer": 0.007}, "r2SCAN": {"vacuum_step_hafnia_less_silica_eV": -2.221, "slab_gap_eV": 3.491, "highest_filled_state_shares": {"O": 0.95, "Si": 0.03, "Hf": 0.01, "Mg": 0.01, "Ga": 0.0}, "lowest_empty_state_shares": {"O": 0.48, "Si": 0.0, "Hf": 0.19, "Mg": 0.0, "Ga": 0.32}, "threshold_shift_V": 0.431, "largest_force_left_eV_per_angstrom": 0.111, "dopants": {"Ga": {"effective_coordination_number": 4.4, "oxygen_bond_angstrom": 1.904, "share_of_its_oxygens_on_Si": 0.22, "share_of_its_oxygens_on_Hf": 0.78}, "Mg": {"effective_coordination_number": 4.41, "oxygen_bond_angstrom": 2.06, "share_of_its_oxygens_on_Si": 0.62, "share_of_its_oxygens_on_Hf": 0.62}}, "Si_O_Si_bridges": 41, "oxygens_on_one_Si": 15, "O_O_bonds": 0}, "structure_from_the_learned_potentials": {"cell_angstrom": [10.5, 10.5, 28.0], "elements": "O O Si O Si O Si O O O O Si O Si O O Si O O O O O O Si O O O O Si O O O Si Si Si O O Si O O Si O Si O O Si Si O O Si O Si Si O Si Si O O O O O O O O O O O Si O O Si Si Hf O O Hf O Hf Hf O O O O O O Hf O Hf O O O O O Hf Hf O Hf Hf O O Hf Hf O O Hf Hf Hf O O Hf O Hf O O O O O O Hf Hf O O O Hf O Hf O O O O O O O O O O O O Hf O O O Hf Hf O O O O Mg Mg O Ga O O O Mg Mg Ga O Mg Mg", "tags": "11100011000100101010111111001111011110100100110001010000101110011011010122222211221222221121222212211121121121211122221212121121112111112112112111111111111111111", "positions_angstrom": [[7.385, 5.549, 10.708], [5.28, 4.87, 9.712], [1.574, 8.239, 10.891], [10.055, 2.446, 8.982], [4.059, 4.326, 6.032], [10.076, 6.903, 7.824], [6.112, 7.688, 15.394], [0.673, 2.519, 11.226], [9.13, 8.247, 5.945], [6.52, 6.773, 7.787], [8.006, 0.011, 5.877], [4.699, 9.128, 10.746], [5.602, 4.932, 5.966], [1.937, 6.441, 5.724], [1.517, 7.16, 9.692], [5.473, 0.71, 6.614], [8.293, 5.068, 11.981], [7.048, 4.171, 8.019], [1.856, 1.919, 14.232], [9.766, 10.467, 7.73], [8.828, 0.2, 10.083], [5.506, 8.017, 9.85], [4.715, 10.493, 9.823], [3.886, 1.298, 9.394], [4.787, 2.614, 9.118], [1.154, 7.566, 12.286], [3.003, 5.303, 5.186], [2.064, 6.485, 7.349], [9.169, 9.203, 10.59], [9.667, 4.448, 11.356], [2.677, 4.103, 9.924], [7.133, 7.246, 16.632], [3.913, 1.186, 6.458], [2.762, 3.296, 14.077], [6.874, 4.353, 9.652], [6.697, 1.335, 13.319], [0.777, 10.062, 13.786], [9.46, 9.825, 6.24], [8.547, 6.268, 13.018], [7.665, 1.368, 8.072], [1.809, 9.397, 5.981], [8.188, 8.131, 9.768], [6.841, 5.403, 6.963], [6.835, 9.361, 7.99], [8.915, 8.91, 12.186], [2.188, 3.061, 11.074], [6.793, 7.977, 8.846], [0.389, 10.054, 5.456], [3.007, 0.001, 5.749], [7.92, 2.269, 13.067], [3.948, 2.685, 5.74], [4.042, 4.082, 9.015], [1.074, 7.456, 8.184], [0.328, 6.162, 5.419], [9.141, 1.09, 8.746], [9.542, 6.713, 6.297], [3.335, 6.655, 14.206], [3.537, 4.511, 7.512], [5.492, 9.222, 12.159], [7.839, 3.154, 10.187], [7.472, 3.895, 12.899], [3.166, 1.264, 7.904], [1.465, 8.93, 7.544], [2.423, 3.858, 12.509], [3.09, 8.828, 10.944], [2.218, 7.992, 5.219], [0.317, 9.204, 10.45], [9.552, 2.936, 10.631], [8.254, 5.712, 6.184], [2.984, 1.67, 10.718], [6.946, 0.243, 7.12], [3.698, 6.554, 15.723], [9.85, 8.865, 22.377], [2.846, 2.368, 20.808], [8.095, 4.772, 22.804], [8.098, 0.957, 21.288], [9.844, 2.37, 20.805], [4.597, 0.957, 21.292], [4.28, 10.177, 17.248], [2.491, 9.26, 16.968], [2.846, 7.615, 20.792], [1.098, 10.009, 22.809], [0.726, 9.037, 18.836], [8.101, 10.014, 22.809], [9.848, 5.088, 20.989], [6.348, 8.866, 22.381], [6.346, 10.342, 20.999], [1.099, 6.203, 21.272], [3.958, 10.42, 15.141], [8.267, 1.121, 19.216], [4.594, 10.013, 22.814], [1.23, 1.196, 19.225], [9.853, 7.616, 20.789], [2.848, 3.621, 22.39], [6.347, 3.624, 22.385], [8.095, 2.328, 22.761], [5.923, 4.74, 17.598], [9.846, 3.622, 22.387], [9.849, 10.342, 20.993], [0.271, 6.74, 14.47], [8.581, 2.917, 16.119], [1.041, 5.087, 16.64], [4.599, 2.326, 22.765], [8.776, 9.174, 18.025], [10.192, 0.312, 18.281], [1.098, 0.956, 21.287], [2.912, 2.401, 18.586], [1.073, 6.464, 19.151], [1.097, 7.567, 22.747], [9.789, 7.514, 18.688], [1.098, 4.766, 22.805], [8.965, 6.352, 15.142], [7.092, 4.258, 15.858], [9.93, 2.467, 17.634], [6.348, 5.089, 20.984], [8.1, 7.573, 22.743], [6.343, 2.368, 20.804], [2.849, 5.086, 20.991], [2.416, 7.955, 18.549], [8.098, 6.206, 21.27], [6.369, 6.638, 14.212], [4.599, 4.77, 22.805], [7.995, 6.685, 19.178], [2.847, 8.864, 22.379], [4.714, 5.32, 16.071], [7.995, 9.751, 16.218], [1.093, 2.323, 22.762], [4.321, 8.664, 18.75], [2.515, 6.582, 16.883], [4.809, 3.312, 18.225], [6.35, 7.619, 20.791], [1.81, 3.911, 17.97], [2.862, 1.309, 16.964], [5.22, 6.212, 18.79], [7.648, 1.155, 16.437], [9.052, 2.194, 14.292], [4.601, 7.572, 22.743], [8.979, 8.443, 14.907], [6.296, 7.89, 18.641], [2.847, 10.34, 20.996], [7.563, 3.637, 18.377], [4.558, 0.913, 19.013], [4.598, 6.205, 21.27], [1.92, 0.164, 15.4], [1.985, 4.446, 14.973], [6.274, 9.606, 17.425], [0.009, 0.114, 16.388], [4.327, 3.242, 14.206], [5.737, 4.574, 14.393], [6.317, 1.936, 18.798], [9.811, 4.497, 15.655], [9.033, 2.885, 19.147], [6.531, 9.148, 14.771], [10.013, 6.537, 17.0], [4.663, 7.859, 16.108], [7.173, 8.084, 12.835], [1.748, 6.003, 13.398], [10.383, 8.45, 13.503], [9.032, 1.914, 11.906], [0.186, 1.445, 13.087], [5.375, 0.016, 13.734]]}, "structure_after_r2SCAN": {"cell_angstrom": [10.5, 10.5, 28.0], "elements": "O O Si O Si O Si O O O O Si O Si O O Si O O O O O O Si O O O O Si O O O Si Si Si O O Si O O Si O Si O O Si Si O O Si O Si Si O Si Si O O O O O O O O O O O Si O O Si Si Hf O O Hf O Hf Hf O O O O O O Hf O Hf O O O O O Hf Hf O Hf Hf O O Hf Hf O O Hf Hf Hf O O Hf O Hf O O O O O O Hf Hf O O O Hf O Hf O O O O O O O O O O O O Hf O O O Hf Hf O O O O Mg Mg O Ga O O O Mg Mg Ga O Mg Mg", "tags": "11100011000100101010111111001111011110100100110001010000101110011011010122222211221222221121222212211121121121211122221212121121112111112112112111111111111111111", "positions_angstrom": [[7.399, 5.618, 10.617], [5.27, 4.874, 9.73], [1.545, 8.293, 10.841], [10.055, 2.446, 8.982], [4.059, 4.326, 6.032], [10.076, 6.903, 7.824], [6.07, 7.931, 15.188], [0.681, 2.58, 11.18], [9.13, 8.247, 5.945], [6.52, 6.773, 7.787], [8.006, 0.011, 5.877], [4.664, 9.15, 10.667], [5.602, 4.932, 5.966], [1.937, 6.441, 5.724], [1.506, 7.161, 9.694], [5.473, 0.71, 6.614], [8.328, 5.146, 11.874], [7.048, 4.171, 8.019], [1.832, 2.094, 14.062], [9.766, 10.467, 7.73], [8.793, 0.227, 10.078], [5.478, 8.014, 9.816], [4.72, 10.511, 9.762], [3.892, 1.322, 9.373], [4.802, 2.628, 9.096], [1.086, 7.665, 12.236], [3.003, 5.303, 5.186], [2.064, 6.485, 7.349], [9.167, 9.238, 10.554], [9.698, 4.526, 11.246], [2.655, 4.108, 9.833], [6.956, 7.37, 16.482], [3.913, 1.186, 6.458], [2.779, 3.449, 13.939], [6.863, 4.381, 9.631], [6.618, 1.456, 13.092], [0.75, 10.172, 13.648], [9.46, 9.825, 6.24], [8.583, 6.347, 12.901], [7.665, 1.368, 8.072], [1.809, 9.397, 5.981], [8.167, 8.145, 9.789], [6.841, 5.403, 6.963], [6.835, 9.361, 7.99], [8.914, 8.994, 12.148], [2.193, 3.1, 11.006], [6.793, 7.977, 8.846], [0.389, 10.054, 5.456], [3.007, 0.001, 5.749], [7.88, 2.35, 12.924], [3.948, 2.685, 5.74], [4.05, 4.09, 8.996], [1.074, 7.456, 8.184], [0.328, 6.162, 5.419], [9.141, 1.09, 8.746], [9.542, 6.713, 6.297], [3.32, 6.765, 13.922], [3.537, 4.511, 7.512], [5.458, 9.28, 12.068], [7.84, 3.2, 10.167], [7.498, 3.99, 12.793], [3.166, 1.264, 7.904], [1.465, 8.93, 7.544], [2.467, 3.971, 12.374], [3.059, 8.881, 10.878], [2.218, 7.992, 5.219], [0.299, 9.241, 10.349], [9.562, 2.999, 10.566], [8.254, 5.712, 6.184], [2.999, 1.702, 10.7], [6.946, 0.243, 7.12], [3.657, 6.774, 15.449], [9.839, 9.164, 22.088], [2.836, 2.667, 20.52], [8.084, 5.071, 22.515], [8.088, 1.257, 21.0], [9.834, 2.669, 20.517], [4.586, 1.257, 21.003], [4.256, 10.464, 16.998], [2.448, 9.539, 16.741], [2.836, 7.915, 20.503], [1.087, 10.309, 22.52], [0.687, 9.281, 18.537], [8.091, 10.313, 22.521], [9.838, 5.388, 20.7], [6.338, 9.166, 22.092], [6.336, 10.642, 20.711], [1.089, 6.503, 20.983], [3.906, 10.648, 14.908], [8.272, 1.405, 18.948], [4.584, 10.313, 22.526], [1.217, 1.47, 18.944], [9.842, 7.915, 20.5], [2.838, 3.92, 22.101], [6.337, 3.924, 22.096], [8.085, 2.627, 22.472], [5.942, 5.11, 17.39], [9.836, 3.922, 22.099], [9.839, 10.642, 20.704], [0.256, 6.845, 14.464], [8.534, 3.172, 15.918], [0.97, 5.342, 16.364], [4.589, 2.625, 22.476], [8.696, 9.423, 17.784], [10.166, 0.558, 18.065], [1.088, 1.256, 20.999], [2.921, 2.715, 18.301], [1.051, 6.749, 18.874], [1.087, 7.867, 22.459], [9.744, 7.764, 18.41], [1.088, 5.065, 22.516], [8.805, 6.432, 15.009], [7.188, 4.69, 15.614], [9.926, 2.734, 17.361], [6.337, 5.389, 20.695], [8.09, 7.873, 22.454], [6.333, 2.668, 20.516], [2.839, 5.386, 20.702], [2.405, 8.206, 18.271], [8.088, 6.506, 20.981], [6.377, 6.876, 14.011], [4.589, 5.07, 22.517], [7.951, 6.94, 18.92], [2.837, 9.164, 22.091], [4.704, 5.582, 15.858], [7.983, 10.099, 15.977], [1.083, 2.622, 22.473], [4.298, 8.958, 18.473], [2.463, 6.844, 16.593], [4.827, 3.639, 17.952], [6.339, 7.918, 20.502], [1.794, 4.194, 17.706], [2.845, 1.578, 16.722], [5.136, 6.516, 18.6], [7.461, 1.492, 16.33], [8.952, 2.202, 14.196], [4.591, 7.872, 22.454], [8.936, 8.546, 14.85], [6.267, 8.192, 18.395], [2.837, 10.64, 20.707], [7.58, 3.926, 18.084], [4.568, 1.216, 18.738], [4.588, 6.504, 20.982], [1.878, 0.361, 15.199], [1.99, 4.612, 14.79], [6.249, 9.849, 17.144], [-0.128, 0.35, 16.154], [4.345, 3.398, 14.109], [5.698, 4.807, 14.201], [6.333, 2.218, 18.438], [9.817, 4.622, 15.314], [9.042, 3.172, 18.871], [6.547, 9.384, 14.597], [9.822, 6.55, 16.874], [4.572, 8.124, 15.776], [7.129, 8.204, 12.617], [1.664, 6.08, 13.273], [10.355, 8.525, 13.489], [9.04, 1.986, 11.824], [0.157, 1.542, 12.967], [5.314, 0.153, 13.531]]}, "run_times": ["melt and quench of 2 cells with the learned potential PET-MAD, 64 runs (161 atoms): 2,047 to 5,762 s each on 4 vCPUs (AMD EPYC, Intel Xeon).", "r²SCAN relaxation, 128 runs (161 atoms): 95 to 1,109 s each on 16 vCPUs (AMD EPYC, Intel Xeon).", "HSE06 single point, 4 runs (161 atoms): 437 to 727 s each on 16 vCPUs (AMD EPYC, Intel Xeon)."]}